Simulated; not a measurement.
{"series": "Capture at the (+1/0) level of Ge_Si in silicon, alone and with a neighbouring defect", "what_changes": "the neighbour", "about": "These values are gathered from the members' own records, and the series may have further members that aren't given here. A pair of members is compared in the methods that have both. The methods disagree on it if two put it in opposite orders, each by more than any stated margin, and it's otherwise too close to tell if one is within that margin. Signs are counted likewise. A percentage is null where the mean size is within the margin. Agreement between methods doesn't show that they're right.", "quantities": [{"quantity": "the level above the valence band, in eV", "methods_and_checks": ["DFT, in supercells of 120 to 224 sites, with the screened hybrid HSE06, r²SCAN with 1/ε∞ of exact exchange (DD-r²SCAN), the middle-range hybrid HISS and plain r²SCAN. Each has its own band edges and its own curves, along the line between the two charges' minima. A small v is a vacancy. HSE06's levels passed their lab check, missing 55 measured ones, mostly in Si, Ge and GaN, by 0.13 eV on average (10% of the gap), while HISS's and r²SCAN's failed it. HSE06's differences within a host missed by 0.14 eV, nearly their own mean size, its only three in oxides were about 0.4 eV too shallow, and no gate oxide or silicon nitride was checked."], "members": [{"member": "Ge_Si–v_Si", "note": "Its own record has further notes.", "HSE06": 0.18, "HISS": 0.54}, {"member": "Ge_Si–H_i", "note": "0 is never the stable charge.", "HSE06": 0.97, "DD-r²SCAN": 0.89, "HISS": 1.22, "r²SCAN": 0.64}, {"member": "Ge_Si–C_i", "HISS": 0.51, "r²SCAN": 0.13}, {"member": "Ge_Si–N_Si", "note": "Its own record has further notes.", "r²SCAN": 0.04}, {"member": "Ge_Si–N_i", "note": "Its own record has further notes.", "HSE06": 0.51, "DD-r²SCAN": 0.44, "HISS": 0.68, "r²SCAN": 0.25}, {"member": "Ge_Si–S_Si", "note": "Its own record has further notes.", "HSE06": 0.96, "DD-r²SCAN": 0.93, "HISS": 1.3, "r²SCAN": 0.61}, {"member": "Ge_Si–Cl_i", "note": "Its own record has further notes.", "HSE06": 1.09, "r²SCAN": 0.74}, {"member": "Ge_Si–Fe_i", "note": "Its own record has further notes.", "HSE06": 0.78, "DD-r²SCAN": 0.54, "HISS": 1.19, "r²SCAN": 0.17}, {"member": "Ge_Si–Cu_i", "note": "Its own record has further notes.", "HSE06": 1.05, "DD-r²SCAN": 0.97}, {"member": "Ge_Si–Se_Si", "HSE06": 0.92, "DD-r²SCAN": 0.88, "HISS": 1.2, "r²SCAN": 0.59}, {"member": "Ge_Si–Te_Si", "note": "Its own record has further notes.", "HSE06": 1.02, "DD-r²SCAN": 0.98, "HISS": 1.3, "r²SCAN": 0.68}, {"member": "Ge_Si–Pt_Si", "note": "Its own record has further notes.", "HSE06": 0.37, "HISS": 0.5, "r²SCAN": 0.25}, {"member": "Au_Si–Ge_Si", "note": "Its own record has further notes.", "HSE06": 0.25, "DD-r²SCAN": 0.22, "HISS": 0.31, "r²SCAN": 0.12}]}, {"quantity": "the mean of the two charges' relaxation energies, in eV", "methods_and_checks": ["DFT, in supercells of 120 to 224 sites, with the screened hybrid HSE06, r²SCAN with 1/ε∞ of exact exchange (DD-r²SCAN), the middle-range hybrid HISS and plain r²SCAN. Each has its own band edges and its own curves, along the line between the two charges' minima. A small v is a vacancy. These missed their lab check: 20 in HSE06, mostly in GaN, were too large by 0.17 eV on average (53% of their mean), as an offset and not a factor, though changes within a host were good to 28%."], "members": [{"member": "Ge_Si–v_Si", "note": "Its own record has further notes. HSE06's and HISS's rest on an extended curve.", "HSE06": 0.39, "HISS": 0.59}, {"member": "Ge_Si–H_i", "note": "0 is never the stable charge.", "HSE06": 0.04, "DD-r²SCAN": 0.04, "HISS": 0.05, "r²SCAN": 0.03}, {"member": "Ge_Si–C_i", "HSE06": 0.11, "r²SCAN": 0.08}, {"member": "Ge_Si–N_Si", "note": "Its own record has further notes.", "HSE06": 0.34, "DD-r²SCAN": 0.34, "HISS": 0.43}, {"member": "Ge_Si–N_i", "note": "Its own record has further notes.", "HSE06": 0.15, "r²SCAN": 0.13}, {"member": "Ge_Si–S_Si", "note": "Its own record has further notes.", "HSE06": 0.04, "DD-r²SCAN": 0.04, "HISS": 0.02, "r²SCAN": 0.03}, {"member": "Ge_Si–Cl_i", "note": "Its own record has further notes. DD-r²SCAN's rests on an extended curve.", "HSE06": 0.06, "DD-r²SCAN": 0.11, "r²SCAN": 0.02}, {"member": "Ge_Si–Fe_i", "note": "Its own record has further notes.", "HISS": 0.12, "r²SCAN": 0.08}, {"member": "Ge_Si–Cu_i", "note": "Its own record has further notes.", "HSE06": 0.01, "DD-r²SCAN": 0.01, "HISS": 0.01, "r²SCAN": 0.01}, {"member": "Ge_Si–Se_Si", "HSE06": 0.02, "DD-r²SCAN": 0.02, "HISS": 0.02, "r²SCAN": 0.02}, {"member": "Ge_Si–Te_Si", "note": "Its own record has further notes.", "HSE06": 0.01, "DD-r²SCAN": 0.02, "HISS": 0.01, "r²SCAN": 0.01}, {"member": "Ge_Si–Pt_Si", "note": "Its own record has further notes.", "HSE06": 0.17, "HISS": 0.18, "r²SCAN": 0.13}, {"member": "Au_Si–Ge_Si", "note": "Its own record has further notes.", "DD-r²SCAN": 0.08, "HISS": 0.11, "r²SCAN": 0.05}]}, {"quantity": "the classical barrier to capturing an electron, in eV, where the level is in the gap and the curves give one under 2.5", "methods_and_checks": ["DFT, in supercells of 120 to 224 sites, with the screened hybrid HSE06, r²SCAN with 1/ε∞ of exact exchange (DD-r²SCAN), the middle-range hybrid HISS and plain r²SCAN. Each has its own band edges and its own curves, along the line between the two charges' minima. A small v is a vacancy. These missed their lab check: half of 16 in HSE06 were 0.12 to 2.3 eV where the measured activation energy is under 0.09, so a high one doesn't show that the real capture is slow."], "members": [{"member": "Ge_Si–v_Si", "note": "Its own record has further notes. HSE06's and HISS's rest on an extended curve.", "HISS": 0.04}, {"member": "Ge_Si–H_i", "note": "0 is never the stable charge. HSE06's is 0.2 to 0.4, by where the extension begins. r²SCAN's rests on an extended curve."}, {"member": "Ge_Si–C_i"}, {"member": "Ge_Si–N_Si", "note": "Its own record has further notes. HSE06's is 0.2 to over 2.5, by where the extension begins. In HSE06 the range of the electron's barrier includes an extension from a point at which two orbitals seem to mix, which tends to be too high."}, {"member": "Ge_Si–N_i", "note": "Its own record has further notes. HSE06's is not found, as the level stops moving."}, {"member": "Ge_Si–S_Si", "note": "Its own record has further notes. HSE06's is not found, as the level stops moving."}, {"member": "Ge_Si–Cl_i", "note": "Its own record has further notes. HSE06's, DD-r²SCAN's and r²SCAN's rest on an extended curve.", "HSE06": 0.03, "DD-r²SCAN": 0.02, "r²SCAN": 0.01}, {"member": "Ge_Si–Fe_i", "note": "Its own record has further notes. DD-r²SCAN's and r²SCAN's rest on an extended curve.", "HISS": 0.03}, {"member": "Ge_Si–Cu_i", "note": "Its own record has further notes. HSE06's, DD-r²SCAN's and HISS's rest on an extended curve."}, {"member": "Ge_Si–Se_Si", "note": "HSE06's, DD-r²SCAN's, HISS's and r²SCAN's rest on an extended curve."}, {"member": "Ge_Si–Te_Si", "note": "Its own record has further notes. HSE06's, HISS's and r²SCAN's rest on an extended curve."}, {"member": "Ge_Si–Pt_Si", "note": "Its own record has further notes. HSE06's is not found, as the level stops moving."}, {"member": "Au_Si–Ge_Si", "note": "Its own record has further notes. HSE06's is over 2.5. r²SCAN's rests on an extended curve."}]}, {"quantity": "the classical barrier to capturing a hole, in eV, where the level is in the gap and the curves give one under 2.5", "methods_and_checks": ["DFT, in supercells of 120 to 224 sites, with the screened hybrid HSE06, r²SCAN with 1/ε∞ of exact exchange (DD-r²SCAN), the middle-range hybrid HISS and plain r²SCAN. Each has its own band edges and its own curves, along the line between the two charges' minima. A small v is a vacancy. These missed their lab check: half of 16 in HSE06 were 0.12 to 2.3 eV where the measured activation energy is under 0.09, so a high one doesn't show that the real capture is slow."], "members": [{"member": "Ge_Si–v_Si", "note": "Its own record has further notes. HISS's rests on an extended curve.", "HSE06": 0.03, "HISS": 0.0}, {"member": "Ge_Si–H_i", "note": "0 is never the stable charge. HSE06's is over 2.5."}, {"member": "Ge_Si–C_i", "note": "DD-r²SCAN's and r²SCAN's rest on an extended curve.", "r²SCAN": 0.01}, {"member": "Ge_Si–N_Si", "note": "Its own record has further notes.", "HSE06": 0.03, "DD-r²SCAN": 0.0, "r²SCAN": 0.05}, {"member": "Ge_Si–N_i", "note": "Its own record has further notes. HSE06's rests on an extended curve.", "r²SCAN": 0.03}, {"member": "Ge_Si–S_Si", "note": "Its own record has further notes. HSE06's is over 2.5."}, {"member": "Ge_Si–Cl_i", "note": "Its own record has further notes. HSE06's is 0.9 to 1.8, by where the extension begins."}, {"member": "Ge_Si–Fe_i", "note": "Its own record has further notes. HSE06's, DD-r²SCAN's and r²SCAN's rest on an extended curve.", "r²SCAN": 0.03}, {"member": "Ge_Si–Cu_i", "note": "Its own record has further notes. HSE06's is over 2.5."}, {"member": "Ge_Si–Se_Si", "note": "HSE06's is over 2.5."}, {"member": "Ge_Si–Te_Si", "note": "Its own record has further notes. HSE06's is over 2.5."}, {"member": "Ge_Si–Pt_Si", "note": "Its own record has further notes. HSE06's, DD-r²SCAN's, HISS's and r²SCAN's rest on an extended curve.", "r²SCAN": 0.05}, {"member": "Au_Si–Ge_Si", "note": "Its own record has further notes. HSE06's, DD-r²SCAN's, HISS's and r²SCAN's rest on an extended curve.", "HSE06": 0.06, "DD-r²SCAN": 0.05, "HISS": 0.09}]}]}